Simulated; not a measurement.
{"formula": "Pb4Zr3TiO12", "space_group": "I4mm", "property": "surface energy and band edges", "of": {"face": "(1 0 0)", "terminations": ["Pb4O4, with Zr3TiO8 at 2.04 Å beneath it as cut", "Zr3TiO8, with Pb4O4 at 2.04 Å beneath it as cut"]}, "method": {"name": "r²SCAN on a slab, with HSE06 for the band edges that are marked so", "program": "dft", "known_error": "In our tests on ten faces, ionisation energies were on average 0.4 eV off in HSE06 and 0.8 in r²SCAN, and up to 1.1 and 1.7 too low (MgO), and seven faces' affinities 0.3 and 0.4 eV off on average, and up to 0.9 and 1.2; the surface energy is untested."}, "notes": ["The slab's two sides differ, so its energy and stress are their means, and any pair of numbers is in the order of the terminations.", "The slab is bare and stoichiometric. A learned potential (PET-OMat) chose its cut and starting positions, from which r²SCAN relaxed it, with its middle held. A reconstruction may have been missed.", "The remaining notes are on the crystal's structure and ground state.", "The gap in r²SCAN is typically 20 to 30% too narrow, by our tests.", "With spin–orbit coupling a gap in r²SCAN is usually too narrow, so it needn't be nearer the real one than the gap without."], "values": {"mean_surface_energy_J_per_m2": 0.78, "ionisation_energy_eV": [5.27, 5.61], "electron_affinity_eV": [2.56, 2.9], "ionisation_energy_hse06_eV": [5.64, 6.0], "electron_affinity_hse06_eV": [2.36, 2.73], "mean_tensile_surface_stress_averaged_over_directions_N_per_m": 2.0, "outer_atoms_move_out_from_slab_middle_A": [{"Pb": {"least": -0.22, "greatest": 0.0}, "O": {"least": -0.12, "greatest": -0.02}}, {"O": {"least": -0.09, "greatest": 0.18}, "Zr": {"least": -0.11, "greatest": -0.01}, "Ti": -0.14}]}, "structure": {"cell": {"a": 8.148, "c": 8.56}, "sites": [["Pb", "8c", 0.2385, 0.2385, 0], ["Zr", "2a", 0, 0, 0.2901], ["Zr", "4b", 0, 0.5, 0.2836], ["Ti", "2a", 0, 0, 0.774], ["O", "2a", 0, 0, 0.0598], ["O", "2a", 0, 0, 0.57], ["O", "4b", 0, 0.5, 0.0535], ["O", "8d", 0.2405, 0, 0.8204], ["O", "8d", 0.2511, 0, 0.3276]], "relaxed_in": "r²SCAN", "starting_structure": "an ordered model of a disordered alloy, made by putting other elements into a structure from the Materials Project or the Crystallography Open Database and relaxing it with the learned potential PET-OMat", "slab": {"atoms": 100, "thickness_A": 20.4, "surface_cell": {"a": 8.15, "b": 8.56, "gamma": 90.0}}}, "ground_state": {"method": "r²SCAN", "program": "dft", "energy_above_hull_meV_per_atom": 40, "magnetic_order": "none"}, "notes_on_the_results": {"notes": ["The cut breaks 8.6 Pb–O (2.48 to 2.80 Å), 4.3 Zr–O (2.06 to 2.14 Å) and 1.4 Ti–O (2.00 Å) bonds per nm², besides 5.7 Pb–O (2.92 Å) contacts, for the two new faces together.", "The values leave out spin–orbit coupling, which takes the crystal's gap from 2.71 to 2.44 eV, and can move both band edges.", "Another cut of this face gives 0.88 J/m².", "The remaining notes are on the crystal's structure and ground state.", "Another structure of this formula, one from the Materials Project in space group Pm, lies 9 meV per atom below the crystal."]}, "run_times": {"this_property": ["The learned potential PET-OMat, first guess at the structure, which DFT may not use (20 atoms): 18 s on 4 vCPUs (Intel Xeon).", "The learned potential PET-OMat, screening and relaxations of candidate slabs, 5 runs (at most 128 atoms): from 3.0 min (1 face) to 14 min (12 faces) on 16 vCPUs, summing to 30 min.", "r²SCAN single point, 20 runs: from 14 s (60 atoms, 4 k-points, cell with vacuum) to 8.3 min (120 atoms, 28 k-points, cell with vacuum) on 16 vCPUs, summing to 48 min.", "r²SCAN single point, 6 runs: from 19 s (20 atoms, 54 k-points) to 56 s (40 atoms, 30 k-points) on 4 vCPUs (AMD EPYC), summing to 3.5 min.", "r²SCAN relaxation in a fixed cell, 6 runs (4 k-points, cell with vacuum): from 33 s (60 atoms, 7 steps) to 3.5 min (140 atoms, 10 steps) on 16 vCPUs (AMD EPYC), summing to 11 min.", "r²SCAN single point with band energies, 3 runs (cell with vacuum): from 2.5 min (100 atoms, 9 k-points, bands at 16 k-points) to 4.7 min (140 atoms, 6 k-points, bands at 17 k-points) on 16 vCPUs (AMD EPYC), summing to 9.9 min.", "r²SCAN single point with band energies, 2 runs (20 atoms, bands at 1 k-point): 13 s (3×3×3 k-mesh) and 16 s (32 k-points) on 4 vCPUs (AMD EPYC).", "HSE06 single point with band energies (20 atoms, 32 k-points, bands at 1 k-point): 26 s on 16 vCPUs (AMD EPYC).", "HSE06 single point, 2 runs (60 atoms, 4 k-points, cell with vacuum): 21 to 28 min each on 16 vCPUs (AMD EPYC).", "Together these used 40 vCPU-hours.", "These runs were for 7 cuts of its faces together."]}}